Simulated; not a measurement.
{"formula": "Pa2O4F", "space_group": "R-3m", "property": "plasma frequency and Fermi velocity", "method": {"name": "r²SCAN", "program": "The DFT code and BoltzTraP2 26.3.1", "known_error": "In our tests on 28 metals, its plasma frequencies missed the measured ones by 13% in the median and were mostly too high, most of all in the magnets Fe and FeSn, at 1.7 and 2.6 times the measured."}, "notes": ["BoltzTraP2 interpolated the bands from 1514 irreducible k-points. The sums over the Fermi surface are at 300 K, without spin–orbit coupling, averaged over magnetic domains. The plasma frequency is Drude's, unscreened. All electrons are taken to have one mean free path λ, which isn't calculated. Correlations that make electrons heavier are left out.", "In reality an actinide's 5f bands are much changed by spin–orbit coupling and by correlation, which are left out, so these figures are only a rough guide wherever those bands reach the Fermi level.", "These are the figures of the magnetic order that is given, and can change much with that order.", "The remaining notes are on the crystal's structure and ground state.", "Few compounds of Pa have been made, so a missing competing phase is likelier than usual.", "A partly filled 5f shell has several states in r²SCAN, and a calculation can end in one that is up to 0.1 eV per atom above the lowest, with another gap and another ranking of the magnetic orders.", "r²SCAN can give a metal moments that are too large, or that the real one lacks, and can choose the wrong order."], "caution": "The crystal's structure or ground state is in some doubt; see the notes after the results.", "values": {"plasma_frequency_eV": 1.34, "rms_fermi_velocity_1e5_m_per_s": 1.6, "resistivity_times_mean_free_path_1e-16_ohm_m2": 45.5, "lowest_plasma_frequency_eV": 0.22, "highest_plasma_frequency_eV": 1.64, "resistivity_times_mean_free_path_along_best_axis_1e-16_ohm_m2": 30.7, "resistivity_times_mean_free_path_along_worst_axis_1e-16_ohm_m2": null, "spin_polarisation_of_current_percent": 100}, "structure": {"cell": {"a": 3.822, "c": 23.383}, "sites": [["Pa", "6c", 0, 0, 0.0983], ["O", "6c", 0, 0, 0.1988], ["O", "6c", 0, 0, 0.4082], ["F", "3a", 0, 0, 0]], "relaxed_in": "r²SCAN", "starting_structure": "a calculated one from the Alexandria database"}, "ground_state": {"method": "r²SCAN", "program": "dft", "energy_above_hull_meV_per_atom": 0, "magnetic_order": "ferromagnetic", "kind_of_order_is_decided_in_this_method": false}, "notes_on_the_results": {"notes": ["The plasma frequency is 1.64 eV in the ab plane and 0.22 along c, with a root mean square of 1.34.", "The resistivity times λ is 30.7 × 10⁻¹⁶ Ω m² in the ab plane and 1300 along c, with a harmonic mean of 45.5. A product of over 999 isn't given as a value, since it is only rough, and the k-mesh's noise can make it far too low.", "The mean plasma frequency is 1.34 eV for the majority spin and 0.00 eV for the minority spin, which add in squares. In these sums the two spins have 0.38 and 0.00 states per eV and atom. With one relaxation time, the current's spin polarisation is 100%, in favour of the majority spin.", "The remaining notes are on the crystal's structure and ground state.", "The ground state's moments on protactinium are the spins alone, without the orbital moments that spin–orbit coupling brings. The real moments on protactinium, and their order, may be quite different, or they may vanish.", "The magnetic order is undecided, since the lowest states are too close to rank with confidence.", "A distortion to a lower symmetry strains the crystal by up to 1.1% and shifts atoms by up to 0.02 Å, which is averaged out in the structure that is given.", "r²SCAN puts the filled 5f levels of protactinium too high and the empty ones too low, which can close a gap, and then makes its magnetic order unreliable. Such salts are usually insulators, so the real crystal may well have a gap.", "Spin–orbit coupling takes the ground state's density of states at the Fermi level from 0.39 to 0.67 per eV per atom. So large a change may come from a sharp peak, and is then unreliable."]}, "run_times": {"this_property": ["r²SCAN single point with band energies, 5 runs (7 atoms, 980 k-points, spin-polarised): from 23 s (bands at 199 k-points) to 36 s (bands at 1,514 k-points) on 16 vCPUs (Intel Xeon), summing to 2.5 min.", "BoltzTraP2, band interpolation and Boltzmann transport, 3 runs (7 atoms, 7 bands): from 5 s (199 irreducible k-points) to 13 s (1,514 irreducible k-points) on 4 vCPUs (AMD EPYC), summing to 24 s.", "Together these used 41 vCPU-minutes."]}}